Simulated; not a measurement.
{"formula": "GeSe", "space_group": "Cmcm", "property": "Bader charges", "method": {"name": "r²SCAN+rVV10, with Bader's analysis of the density", "program": "our DFT code", "known_error": "In our tests on over 100 crystals, our DFT code's and VASP's mean charges of an element differed by 0.01 e in the median, and by about 0.3 e at most, in perchlorates, where our DFT code's match a calculation with all the electrons."}, "notes": ["A Bader charge is not an oxidation state: in a salt it's usually smaller, and in an alloy it also counts how the atoms share the space.", "Our own script averages the atoms' charges, and gives any maximum of the density on a bond between two like atoms of a non-metal or metalloid to those atoms."], "caution": "The crystal's structure or ground state is in some doubt; see the notes after the results.", "values": {"mean_charges_e": {"Ge": 0.72, "Se": -0.72}, "mean_basin_volumes_Å3": {"Ge": 18.9, "Se": 26.5}}, "structure": {"cell": {"a": 4.004, "b": 11.298, "c": 4.017}, "sites": [["Ge", "4c", 0, 0.1398, 0.25], ["Se", "4c", 0, 0.3602, 0.25]], "relaxed_in": "r²SCAN+rVV10", "starting_structure": "a calculated one from the Open Quantum Materials Database"}, "ground_state": {"method": "r²SCAN+rVV10", "program": "our DFT code", "energy_above_hull_meV_per_atom": 79, "magnetic_order": "none"}, "notes_on_the_results": {"notes": ["The remaining notes are on the crystal's structure and ground state.", "The crystal lies 79 meV per atom above another structure of this formula, one from Alexandria in space group R-3m.", "Another structure of this formula, a measured one (COD 1528768) in space group Pnma, lies 50 meV per atom below the crystal.", "At its size, the gap in r²SCAN+rVV10 is typically 20 to 40% too narrow, by our tests, and can be under half the real one."]}, "run_times": {"this_property": ["Our DFT code, r²SCAN+rVV10 single point with Bader charges (4 atoms, 400 k-points): 11 s on 4 vCPUs (AMD EPYC)."]}}